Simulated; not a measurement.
{"formula": "Mg3Ni4As4", "space_group": "Immm", "property": "orbital make-up of the electronic states", "method": {"name": "r²SCAN, with Löwdin's projections of the states", "program": "our DFT code", "known_error": "In our tests on 61 crystals, our DFT code and VASP agreed within 0.05 eV on a centre and 1 point on a share nine times in ten, but another choice of orbitals often changes a share by 10 to 60% of itself, and typically moves a centre by 0.1 eV, or by 0.3 for an early metal's d and 0.7 for a metal's p."}, "notes": ["Our DFT code projects the states on free atoms' orbitals, made orthogonal by Löwdin's method, and our own script averages over energy, so counts and shares are approximate.", "A shell's centre is the mean energy of the middle 80% of its filled states, over all its element's atoms, and its marks are the means around their 10% and 90% points. Its count includes its share of the bonds, so a formally empty shell has one too.", "Energies are from the Fermi level, and states are counted down to −12 eV, or −17 for As 4s and As 4p. A shell may have gaps between its marks, so its centre is a mean and needn't be a level. Weight in a distant band can pull a mark far out, and the centre too.", "Densities of states are of both spins, and are converged to about 5%, except beside narrow peaks and in dips. Those at the Fermi level are averaged over about 0.1 eV, so beside a steep edge they take in its tail.", "The rest of the states lies in shells that aren't named, such as most elements' outer s, or in no orbital, as between the atoms. Most metals' empty p shells aren't projected on, so their neighbours' counts and shares take in part of that weight."], "values": {"filled_shells": {"Ni 3d": {"electrons_per_atom": 8.9, "centre_eV": -2.1, "lower_mark_eV": -4.0, "upper_mark_eV": -0.9}, "As 4s": {"electrons_per_atom": 1.7, "centre_eV": -12.13, "lower_mark_eV": -13.4, "upper_mark_eV": -7.1}, "As 4p": {"electrons_per_atom": 4.3, "centre_eV": -4.46, "lower_mark_eV": -6.8, "upper_mark_eV": -1.2}}, "states_at_the_fermi_level_per_eV_per_atom": 0.43, "mean_states_per_eV_per_atom_in_ranges_from_the_fermi_level": {"−1.5 to 0 eV": 0.76, "−0.3 to 0 eV": 0.52, "0 to 0.3 eV": 0.38, "0 to 1.5 eV": 0.32}, "shares_at_the_fermi_level_percent": {"Ni 3d": 57, "As 4p": 31, "As 4s": 4, "the rest": 9}, "states_at_the_fermi_level_per_eV_per_atom_of_its_element": {"Ni 3d": 0.66, "As 4s": 0.043, "As 4p": 0.36}}, "structure": {"cell": {"a": 3.901, "b": 6.568, "c": 12.728}, "sites": [["Mg", "2a", 0, 0, 0], ["Mg", "4j", 0.5, 0, 0.3752], ["Ni", "8l", 0, 0.3023, 0.3222], ["As", "4h", 0, 0.2031, 0.5], ["As", "4i", 0, 0, 0.2218]], "relaxed_in": "r²SCAN", "starting_structure": "a calculated one from the Alexandria database"}, "ground_state": {"method": "r²SCAN", "program": "our DFT code", "energy_above_hull_meV_per_atom": 62, "magnetic_order": "none"}, "notes_on_the_results": {"notes": ["Within 1.5 eV of the Fermi level the density of states, per eV and atom and averaged over about 0.1 eV, is highest (1.94) at the lower end of that range. Within 1.5 eV of the Fermi level it is lowest (0.17) at the upper end of that range."]}, "run_times": {"this_property": ["Our DFT code, r²SCAN single point with density of states (11 atoms, 10×10×10 k-mesh, 18×18×18 k-mesh for the density of states): 70 s on 16 vCPUs (AMD EPYC)."]}}